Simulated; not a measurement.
{"formula": "NaCuCo2F8", "space_group": "Cmmm", "property": "electric field gradients and quadrupole couplings", "method": {"name": "r²SCAN+U (U = 2.3 eV on Co)", "program": "dft", "known_error": "In our tests on 74 crystals, none a known magnet or with a U, 83 quadrupole couplings lay typically 10% from the measured ones, but small ones can be far off, and in four salts with nearly degenerate d orbitals Fe's Mössbauer splittings were mostly 1.6 to 3 times too large."}, "notes": ["The gradients are for atoms at rest. Vzz is the tensor's principal value of largest size. A coupling is the size of eQVzz/h, for the isotope's tabulated quadrupole moment Q (Stone, IAEA, INDC(NDS)-0833, 2021). A site's number counts its element's sites in the structure's order.", "The gradients are those of the magnetic state, whose order, uneven filling of the orbitals or slight distortion can give a site a gradient or an asymmetry that the structure's symmetry forbids. Where it makes a site's atoms differ, the largest is given. An NQR line leaves out the hyperfine field of that order, which would split it.", "The remaining notes are on the crystal's structure and ground state.", "r²SCAN+U can choose the wrong magnetic order, or give one to a crystal that really has none."], "caution": "Some of these results are doubtful; see the notes after them.", "structure": {"cell": {"a": 6.577, "b": 6.754, "c": 6.312}, "sites": [["Na", "2a", 0, 0, 0], ["Cu", "2d", 0, 0, 0.5], ["Co", "4l", 0, 0.5, 0.2519], ["F", "4i", 0, 0.3205, 0], ["F", "4j", 0, 0.3011, 0.5], ["F", "8o", 0.2008, 0, 0.2819]], "relaxed_in": "r²SCAN+U (U = 2.3 eV on Co)", "starting_structure": "a calculated one from the Alexandria database"}, "values": {"sites": {"Na": {"Vzz_1e21_V_per_m2": 1.05, "asymmetry": 0.43, "isotope": "23Na", "quadrupole_coupling_size_MHz": 2.64, "highest_NQR_line_MHz": 1.36}, "Cu": {"Vzz_1e21_V_per_m2": -6.29, "asymmetry": 0.29, "Vzz_axis": "along b (towards a neighbouring F)", "isotope": "63Cu", "quadrupole_coupling_size_MHz": 33.5, "highest_NQR_line_MHz": 17.0}, "Co": {"Vzz_1e21_V_per_m2": -9.48, "asymmetry": 0.8, "isotope": "59Co", "quadrupole_coupling_size_MHz": 96.3, "highest_NQR_line_MHz": 19.2}, "F1": {"Vzz_1e21_V_per_m2": 6.25, "asymmetry": 0.53}, "F2": {"Vzz_1e21_V_per_m2": -10.1, "asymmetry": 0.94}, "F3": {"Vzz_1e21_V_per_m2": 13.8, "asymmetry": 0.19}}}, "ground_state": {"method": "r²SCAN+U", "program": "dft", "energy_above_hull_meV_per_atom": 30, "magnetic_order": "ferrimagnetic"}, "notes_on_the_results": {"notes": ["By Löwdin's projections, Cu's d orbitals hold 8.93 electrons, and dxy + dx²−y² − (dxz + dyz)/2 − dz² is −0.24, with z along the axis of Vzz. These counts move charge from anions to cations, so they compare only between sites with like neighbours, and to about 0.03 electron. A positive imbalance makes Vzz more positive, but uneven p orbitals, which aren't counted, often outweigh it.", "At Na, Co, F1, F2 and F3, a coarser mesh of k-points may change the gradient by up to a quarter, or by 0.04 × 10²¹ V/m² where it is small.", "Where the asymmetry is near 1, Vzz's sign and axis say little.", "The remaining notes are on the crystal's structure and ground state.", "The electrons with a U may settle in several states, and this is the lowest that a search found in this cell.", "The ground state's Fermi level lies about 0.3 eV below a gap of about 0.4 eV, with 1 hole between them for every 12 atoms.", "The crystal comes out as a metal with its U, which suits insulators: a U favours moments, and an order of charges or orbitals that would open a gap can be missed."]}, "run_times": {"this_property": ["r²SCAN+U single point with electric field gradients, 2 runs (12 atoms, spin-polarised): 45 s (640 k-points) and 80 s (1,372 k-points) on 16 vCPUs (Intel Xeon).", "r²SCAN+U single point (12 atoms, 640 k-points, spin-polarised): 41 s on 16 vCPUs (AMD EPYC).", "Together these used 44 vCPU-minutes."]}}